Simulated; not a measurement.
{"property": "hyperfine couplings of a paramagnetic defect, as ESR and ENDOR would see them", "host": "hafnon, HfSiO₄", "formula": "HfSiO4", "defect": "B on a site of Si next to F on a site of O", "symbol": "B_Si–F_O", "charge": -1, "spin_S": "1/2", "method": "Every coupling is calculated by DFT, and not measured, in the plane-wave PAW program VASP 6.6.1 (a patched build), with the tensors as in Szász, Hornos, Marsman and Gali (Phys. Rev. B 88, 075202). Each is under its method's name: the screened hybrid HSE06; DD-PBE0, an unscreened hybrid with a share of 1/ε∞ = 0.269 of exact exchange (with ε∞ from r²SCAN in our DFT code); the meta-GGA r²SCAN; or the GGA PBEsol. With less exact exchange a trapped carrier tends to spread further. The cell has 180 sites, on r²SCAN's lattice from our DFT code, with the Γ point alone, a cutoff of 400 eV and the PAW files B, F, Hf_sv, O and Si_GW. The starting structure and the spin came from an earlier search over sites, shapes and spins, in r²SCAN and HSE06 in our DFT code. HSE06 relaxed it at that spin, aiming at forces under 0.05 eV/Å. Each method was then made self-consistent at that one structure and spin, from HSE06's orbitals. The contact term includes VASP's perturbative term for the core's polarisation at B, F and O, which VASP finds with a GGA's potential in every method. It leaves out the frozen core's polarisation at Hf and Si. No quadrupole coupling is given for Hf, as the field gradient there depends too much on the PAW file or on spin–orbit coupling. The calculation is scalar-relativistic, with no spin–orbit coupling, and so has no g shift and no orbital term. It has no vibrations either. Nuclear spins, moments and abundances are from EasySpin's table, after Stone (IAEA INDC(NDS)-0658 and 0650).", "lab_check": "For nuclei other than transition-metal guests' own, the method passed its check against 73 measured couplings of 45 centres: HSE06's median error in a coupling's size was 7%, with 65 within 30%. DD-PBE0's was 7%, r²SCAN's 10% and PBEsol's 19%. HSE06's median error in 16 measured quadrupole couplings' sizes was 8%, and 58 of 71 centres had the point group of their source's model. Signs weren't checked, and many of the measured values were read from abstracts or from others' tables. Another 8 measured centres have no finished calculation.", "known_error": "In tests in HSE06 on a few centres, the largest coupling of the atom with the most spin changed by up to 7% in a cell twice as large (5 centres, in SiC, AlN, Si₃N₄ and HfO₂), by up to 3% with a higher cutoff and finer grids (9 centres), and by under 1% when relaxed further (10). In the first two of those tests, weaker couplings changed by up to 11% and 6%. All of those were at the Γ point. For five more centres in smaller cells of InGaZnO₄, In₂O₃ and ZnO, three of them at a mean-value point, the higher cutoff and finer grids changed none by over 4%. In narrower gaps the spin reaches further, and the errors are larger: for Se⁺ in Si, in PBEsol, 512 sites on a mesh changed the nearest Si's coupling by about 20%, and a weaker one by over a factor of two. Each PAW file was tested on a few small radicals or free ions, against all-electron X2C in PySCF in the same functional, with the coupling's operator by our own code. Each isotope below has VASP's error in a for the worst test with s-like spin, and for the worst with pure p or d spin, whose a comes from polarisation alone, where there was such a test. Those errors are percentages of the all-electron HSE06 value, and a positive one lies on the side away from zero. With p or d spin, much of r²SCAN's and PBEsol's difference from HSE06 in a is this error in the core's treatment, so b and the atoms' spins compare the functionals more fairly. The field gradients weren't tested in that way. Quadrupole couplings of B, Zn, Ga, Ge and In may be somewhat off. Searching 61 defects again, with three times the random moves, found a lower state at 7 of their 183 stable charges (4%).", "definitions": "Couplings are for H = S·A·I, with the state's whole spin S, and include the sign of the isotope's magnetic moment. The isotropic part a is the contact term. The axial part b is half of the dipolar principal value of largest size, so an axial tensor has a + 2b along its axis and a − b across it. At g = 2, 28.0 MHz splits a line by 1 mT. Vzz is the electric field gradient's principal value of largest size, and η is |Vxx − Vyy|/|Vzz|. In the methods other than HSE06, b and Vzz are from the principal values whose axes lie nearest to HSE06's. An atom's spin is the net spin, in electrons, of all the space that is nearer to it than to any other atom, so a vacancy's is shared among its neighbours. The parts by angular momentum are those within its PAW sphere, which misses much of a diffuse orbital and can take in some of a neighbour's. Places are in Å from the defect's middle. They and the axes are in the Cartesian frame of the primitive cell below. A small v is a vacancy.", "notes": ["In the search this charge was never the lowest, at any Fermi level in the gap, so it would be seen only out of equilibrium, as after light or irradiation."], "structure_in_HSE06": {"in_words": "One F lies on a 3-fold site of O, with 2 Hf at 2.06 to 2.18 Å, 2 O at 2.37 to 2.50 Å and 1 B at 2.64 Å. One B lies 0.91 Å from a 4-fold site of Si, with 3 O at 1.44 to 1.46 Å. Those two atoms are 2.64 Å apart.", "atoms_as_element_x_y_z_spin": ["F 0.00 1.06 0.78 0.00", "B 0.00 -1.06 -0.78 0.41", "O 0.00 -1.43 0.61 0.04", "O 1.15 -0.48 -1.46 0.04", "O -1.15 -0.47 -1.46 0.04", "Hf 0.00 3.09 1.14 0.00", "Hf 0.00 -0.25 2.52 0.02", "O 0.00 1.83 3.03 0.00", "Si 0.00 -3.39 -1.84 0.16", "O 0.00 -2.35 -3.11 0.06", "Hf 0.00 -0.26 -3.34 0.00", "O -1.21 3.05 -0.77 0.00", "O 1.21 3.04 -0.77 0.00", "O -2.07 -0.24 2.18 0.00", "O 2.07 -0.24 2.18 0.00", "O 1.25 -3.63 -0.78 0.05", "O -1.24 -3.63 -0.78 0.05"]}, "spin_on_all_atoms_by_element": {"HSE06": {"B": 0.41, "F": 0.0, "Hf": 0.1, "O": 0.33, "Si": 0.16}, "DD-PBE0": {"B": 0.41, "F": 0.0, "Hf": 0.1, "O": 0.33, "Si": 0.16}, "r²SCAN": {"B": 0.4, "F": 0.0, "Hf": 0.12, "O": 0.33, "Si": 0.15}, "PBEsol": {"B": 0.36, "F": 0.0, "Hf": 0.15, "O": 0.34, "Si": 0.15}}, "isotopes": {"¹¹B": {"I": "3/2", "γ/2π_MHz/T": 13.663, "Q_barn": 0.04059, "natural_abundance_percent": 80.1, "tests_on_radicals": {"with s-like spin": {"all_electron_a_in_HSE06_MHz": 375, "VASP's_error_percent": {"HSE06": 1, "r²SCAN": 2, "PBEsol": 4}}, "with pure p spin": {"all_electron_a_in_HSE06_MHz": -22.0, "VASP's_error_percent": {"HSE06": 99, "r²SCAN": -81, "PBEsol": 5}}, "VASP's_error_in_b_in_HSE06_percent": 2}}, "¹⁹F": {"I": "1/2", "γ/2π_MHz/T": 40.078, "natural_abundance_percent": 100.0, "tests_on_radicals": {"with s-like spin": {"all_electron_a_in_HSE06_MHz": 999, "VASP's_error_percent": {"HSE06": -1, "r²SCAN": 7, "PBEsol": 0}}, "with pure p spin": {"all_electron_a_in_HSE06_MHz": 153, "VASP's_error_percent": {"HSE06": 32, "r²SCAN": 205, "PBEsol": 59}}, "VASP's_error_in_b_in_HSE06_percent": 1}}, "²⁹Si": {"I": "1/2", "γ/2π_MHz/T": -8.465, "natural_abundance_percent": 4.6832, "tests_on_radicals": {"with s-like spin": {"all_electron_a_in_HSE06_MHz": -416, "VASP's_error_percent": {"HSE06": 1, "r²SCAN": -5, "PBEsol": 2}}, "with pure p spin": {"all_electron_a_in_HSE06_MHz": -145, "VASP's_error_percent": {"HSE06": 3, "r²SCAN": -15, "PBEsol": 8}}, "VASP's_error_in_b_in_HSE06_percent": -1}}, "¹⁷O": {"I": "5/2", "γ/2π_MHz/T": -5.774, "Q_barn": -0.0256, "natural_abundance_percent": 0.038, "tests_on_radicals": {"with s-like spin": {"all_electron_a_in_HSE06_MHz": -275, "VASP's_error_percent": {"HSE06": 3, "r²SCAN": 15, "PBEsol": 6}}, "with pure p spin": {"all_electron_a_in_HSE06_MHz": -58.8, "VASP's_error_percent": {"HSE06": 5, "r²SCAN": 69, "PBEsol": 19}}, "VASP's_error_in_b_in_HSE06_percent": 2}}, "¹⁷⁷Hf": {"I": "7/2", "γ/2π_MHz/T": 1.728, "Q_barn": 3.37, "natural_abundance_percent": 18.6, "tests_on_radicals": {"with pure d spin": "none", "with s-like spin": {"all_electron_a_in_HSE06_MHz": 511, "VASP's_error_percent": {"HSE06": 10, "r²SCAN": 10, "PBEsol": 12}}, "VASP's_error_in_b_in_HSE06_percent": -7}}}, "about_the_shells": "No symmetry was imposed on the runs. The approximate point group has those of the crystal's operations that keep the nearby atoms within 0.07 Å (0.2 Å in a flexible network, if its bonds match), and the main spins and their couplings within 15%, in HSE06 or on a mesh if one was run. Spins and tensors are averaged over it, since the supercell and its k-point often have less symmetry than the defect. Where they split like nuclei by more than that, the group found is too low. A shell is the nuclei of one element that lie about as far from the defect's middle and whose principal values match within about 5% of the largest, by symmetry or by chance. Its values are their mean, and its place, neighbours and axis are those of one of them. Only the defect's own atoms, those with the most spin and the most strongly coupled are given, and none that lies nearly as close to the defect's image in the next cell. The values are for one frozen structure, whose spin can be gathered on fewer atoms than ESR finds. A real centre that hops or tunnels between like distortions shows their average, and one on another of the host's sites may differ.", "approximate_point_group": "Cs", "shells": [{"nucleus": "¹¹B", "count": 1, "role": "the defect's own and the one with the most spin in HSE06", "place_Å": "0.00 -1.06 -0.78", "neighbours": "3 O at 1.44 to 1.46 Å", "spin_on_each_atom": {"HSE06": 0.409, "DD-PBE0": 0.412, "r²SCAN": 0.401, "PBEsol": 0.359}, "spin_in_its_sphere_in_HSE06": {"s": 0.041, "p": 0.18}, "isotropic_a_MHz": {"HSE06": 180, "DD-PBE0": 181, "r²SCAN": 202, "PBEsol": 158}, "core's_part_of_a_in_HSE06_MHz": -30.5, "axial_b_MHz": {"HSE06": 27.3, "DD-PBE0": 27.5, "r²SCAN": 27.2, "PBEsol": 24.1}, "principal_values_in_HSE06_MHz": [234, 153, 152], "axis_of_b_in_HSE06": "0.00 0.92 0.40", "quadrupole_coupling_eQVzz/h_MHz": {"HSE06": -0.57, "DD-PBE0": -0.57, "r²SCAN": -0.56, "PBEsol": -0.56}, "η_in_HSE06": 0.9}, {"nucleus": "¹⁹F", "count": 1, "role": "the defect's own", "place_Å": "0.00 1.06 0.78", "from_the_nearest_atom_with_the_most_spin_Å": 2.64, "neighbours": "2 Hf at 2.06 to 2.18 Å", "spin_on_each_atom": {"HSE06": 0.001, "DD-PBE0": 0.001, "r²SCAN": 0.001, "PBEsol": 0.001}, "isotropic_a_MHz": {"HSE06": -2.28, "DD-PBE0": -2.31, "r²SCAN": -1.94, "PBEsol": -1.94}, "core's_part_of_a_in_HSE06_MHz": 0.17, "axial_b_MHz": {"HSE06": 1.57, "DD-PBE0": 1.57, "r²SCAN": 1.54, "PBEsol": 1.47}, "principal_values_in_HSE06_MHz": [-3.94, -3.75, 0.85], "axis_of_b_in_HSE06": "0.00 0.81 0.59"}, {"nucleus": "²⁹Si", "count": 1, "place_Å": "0.00 -3.39 -1.84", "from_the_nearest_atom_with_the_most_spin_Å": 2.55, "neighbours": "4 O at 1.65 to 1.70 Å", "spin_on_each_atom": {"HSE06": 0.157, "DD-PBE0": 0.158, "r²SCAN": 0.15, "PBEsol": 0.142}, "spin_in_its_sphere_in_HSE06": {"s": 0.014, "p": 0.037, "d": 0.025}, "isotropic_a_MHz": {"HSE06": -125, "DD-PBE0": -124, "r²SCAN": -126, "PBEsol": -129}, "axial_b_MHz": {"HSE06": -16.1, "DD-PBE0": -16.3, "r²SCAN": -15.8, "PBEsol": -14.5}, "principal_values_in_HSE06_MHz": [-157, -108, -108], "axis_of_b_in_HSE06": "0.00 0.90 0.43"}, {"nucleus": "¹⁷O", "count": 1, "place_Å": "0.00 -2.35 -3.11", "from_the_nearest_atom_with_the_most_spin_Å": 2.66, "neighbours": "1 Si at 1.65 Å and 2 Hf at 2.10 to 2.11 Å", "spin_on_each_atom": {"HSE06": 0.056, "DD-PBE0": 0.057, "r²SCAN": 0.055, "PBEsol": 0.053}, "spin_in_its_sphere_in_HSE06": {"s": 0.007, "p": 0.03}, "isotropic_a_MHz": {"HSE06": -64.7, "DD-PBE0": -65.1, "r²SCAN": -65.4, "PBEsol": -60.0}, "core's_part_of_a_in_HSE06_MHz": 4.5, "axial_b_MHz": {"HSE06": -7.18, "DD-PBE0": -7.28, "r²SCAN": -7.19, "PBEsol": -6.57}, "principal_values_in_HSE06_MHz": [-79.1, -57.7, -57.4], "axis_of_b_in_HSE06": "0.00 -0.01 1.00", "quadrupole_coupling_eQVzz/h_MHz": {"HSE06": -2.43, "DD-PBE0": -2.43, "r²SCAN": -2.32, "PBEsol": -2.27}, "η_in_HSE06": 0.61}, {"nucleus": "¹⁷O", "count": 2, "place_Å": "-1.24 -3.63 -0.78", "from_the_nearest_atom_with_the_most_spin_Å": 2.85, "neighbours": "1 Si at 1.65 Å and 2 Hf at 2.08 to 2.25 Å", "spin_on_each_atom": {"HSE06": 0.053, "DD-PBE0": 0.053, "r²SCAN": 0.051, "PBEsol": 0.051}, "spin_in_its_sphere_in_HSE06": {"s": 0.005, "p": 0.029}, "isotropic_a_MHz": {"HSE06": -49.4, "DD-PBE0": -49.9, "r²SCAN": -49.9, "PBEsol": -45.7}, "core's_part_of_a_in_HSE06_MHz": 4.51, "axial_b_MHz": {"HSE06": -6.7, "DD-PBE0": -6.8, "r²SCAN": -6.64, "PBEsol": -5.93}, "principal_values_in_HSE06_MHz": [-62.8, -42.8, -42.7], "axis_of_b_in_HSE06": "0.49 0.84 -0.21", "quadrupole_coupling_eQVzz/h_MHz": {"HSE06": 3.04, "DD-PBE0": 3.05, "r²SCAN": 2.79, "PBEsol": 2.67}, "η_in_HSE06": 0.86}, {"nucleus": "¹⁷O", "count": 1, "place_Å": "0.00 -1.43 0.61", "from_the_nearest_atom_with_the_most_spin_Å": 1.44, "neighbours": "1 B at 1.44 Å and 2 Hf at 2.13 to 2.24 Å", "spin_on_each_atom": {"HSE06": 0.043, "DD-PBE0": 0.044, "r²SCAN": 0.041, "PBEsol": 0.042}, "spin_in_its_sphere_in_HSE06": {"s": 0.005, "p": 0.02}, "isotropic_a_MHz": {"HSE06": -44.6, "DD-PBE0": -44.8, "r²SCAN": -49.0, "PBEsol": -40.2}, "core's_part_of_a_in_HSE06_MHz": 2.98, "axial_b_MHz": {"HSE06": -5.74, "DD-PBE0": -5.83, "r²SCAN": -5.65, "PBEsol": -5.3}, "principal_values_in_HSE06_MHz": [-56.0, -39.0, -38.6], "axis_of_b_in_HSE06": "0.00 0.63 0.77", "quadrupole_coupling_eQVzz/h_MHz": {"HSE06": -4.27, "DD-PBE0": -4.27, "r²SCAN": -4.09, "PBEsol": -4.02}, "η_in_HSE06": 0.87}, {"nucleus": "¹⁷O", "count": 2, "place_Å": "1.15 -0.48 -1.46", "from_the_nearest_atom_with_the_most_spin_Å": 1.46, "neighbours": "1 B at 1.46 Å and 2 Hf at 2.09 to 2.21 Å", "spin_on_each_atom": {"HSE06": 0.042, "DD-PBE0": 0.042, "r²SCAN": 0.039, "PBEsol": 0.04}, "spin_in_its_sphere_in_HSE06": {"s": 0.003, "p": 0.019}, "isotropic_a_MHz": {"HSE06": -28.4, "DD-PBE0": -28.8, "r²SCAN": -32.1, "PBEsol": -23.8}, "core's_part_of_a_in_HSE06_MHz": 3.15, "axial_b_MHz": {"HSE06": -5.42, "DD-PBE0": -5.52, "r²SCAN": -5.07, "PBEsol": -4.58}, "principal_values_in_HSE06_MHz": [-39.2, -23.2, -22.7], "axis_of_b_in_HSE06": "0.26 0.95 0.15", "quadrupole_coupling_eQVzz/h_MHz": {"HSE06": -3.93, "DD-PBE0": -3.94, "r²SCAN": -3.77, "PBEsol": -3.63}, "η_in_HSE06": 0.53}, {"nucleus": "¹⁷⁷Hf", "count": 1, "place_Å": "0.00 -0.25 2.52", "from_the_nearest_atom_with_the_most_spin_Å": 3.39, "neighbours": "7 O at 2.09 to 2.32 Å and 1 F at 2.18 Å", "spin_on_each_atom": {"HSE06": 0.022, "DD-PBE0": 0.021, "r²SCAN": 0.024, "PBEsol": 0.025}, "spin_in_its_sphere_in_HSE06": {"s": 0.001, "p": 0.001, "d": 0.021}, "isotropic_a_MHz": {"HSE06": 28.9, "DD-PBE0": 28.9, "r²SCAN": 26.6, "PBEsol": 30.7}, "axial_b_MHz": {"HSE06": 1.31, "DD-PBE0": 1.32, "r²SCAN": 1.14, "PBEsol": 1.46}, "principal_values_in_HSE06_MHz": [31.6, 27.8, 27.4], "axis_of_b_in_HSE06": "0.00 0.56 0.83"}], "agreement_between_methods": {"about": "Each is against HSE06. The overlap is 1 − Σ|s − s′|/Σ(|s| + |s′|) over all atoms, and is 1 where their spins are the same. The counts and the mean are over the shells above that have a principal value of 5 MHz or more in HSE06, and the mean is of the changes' sizes, in the principal value whose axis lies nearest to that of HSE06's largest. DD-PBE0 has nearly HSE06's share of exact exchange in this host, so their agreement is little test.", "DD-PBE0": {"overlap_of_the_atoms'_spins": 0.99, "shells_with_the_same_sign_of_a": "7 of 7", "same_strongest_shell": true, "mean_change_in_the_largest_principal_value_percent": 1}, "r²SCAN": {"overlap_of_the_atoms'_spins": 0.97, "shells_with_the_same_sign_of_a": "7 of 7", "same_strongest_shell": true, "mean_change_in_the_largest_principal_value_percent": 5}, "PBEsol": {"overlap_of_the_atoms'_spins": 0.92, "shells_with_the_same_sign_of_a": "7 of 7", "same_strongest_shell": true, "mean_change_in_the_largest_principal_value_percent": 9}}, "host_crystal": {"space_group": "I4_1/amd", "primitive_cell_Å": ["3.2906 3.2906 2.9854", "-3.2906 -3.2906 2.9854", "3.2906 -3.2906 -2.9854"], "supercell_matrix": [[3, 1, 1], [-1, 0, 2], [-2, -3, -2]], "nearest_image_Å": 13.7}, "run_times": ["a rough start in PBEsol or PBEsol+U, an HSE06 relaxation, and the couplings in HSE06 and then in the three other methods, in VASP (180 atoms): 9,375 s on 16 vCPUs (Intel Xeon)."]}